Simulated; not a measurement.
{"formula": "CdC2H3PO3·H2O", "space_group": "Pmn2_1", "property": "infrared spectrum", "method": {"name": "r²SCAN+rVV10, from the harmonic vibrations at Γ and the Born charges, with the response to a field in r²SCAN", "program": "dft", "known_error": "In our tests of r²SCAN on 200 measured infrared and Raman lines of 41 crystals, half of the frequencies were within 1.6% and nine in ten within 7%, soft ones worst, but no intensity was compared with a measurement."}, "notes": ["By symmetry, the optical modes are 15A2, seen in Raman spectra alone; and 23A1 + 14B1 + 23B2, seen in both Raman and infrared spectra.", "Only a few kinds of bond are examined in naming a mode's motion, so it may also stretch others.", "The lines are at their harmonic, transverse frequencies. Stability away from Γ wasn't calculated. Intensities are areas, averaged over directions and for a mole of the formula as it's written. A relative one has the largest as 100, and is null where symmetry forbids the line. Brackets give the direction of the field that is absorbed. Only the main shares of the kinetic energy are given.", "Harmonic stretches of bonds to H lie several per cent above the real ones.", "The remaining notes are on the crystal's structure and ground state.", "The gap in r²SCAN+rVV10 is typically 20 to 30% too narrow, by our tests."], "caution": "Some of these results are doubtful; see the notes after them.", "structure": {"cell": {"a": 5.8, "b": 8.842, "c": 5.05}, "sites": [["Cd", "2a", 0, 0.039, 0], ["H", "2a", 0, 0.407, 0.2966], ["H", "2a", 0, 0.5965, 0.1406], ["H", "2a", 0, 0.5283, 0.7352], ["H", "4b", 0.1333, 0.2013, 0.5482], ["C", "2a", 0, 0.5289, 0.3195], ["C", "2a", 0, 0.5958, 0.5556], ["P", "2a", 0, 0.7972, 0.5768], ["O", "2a", 0, 0.2094, 0.6662], ["O", "2a", 0, 0.8567, 0.2966], ["O", "4b", 0.2129, 0.8517, 0.7371]], "relaxed_in": "r²SCAN+rVV10", "starting_structure": "a measured one from the Crystallography Open Database"}, "values": {"infrared_active_lines": 60, "strongest_line_cm-1": 3518, "its_intensity_km_per_mol": 1089, "total_intensity_km_per_mol": 6115, "highest_polar_longitudinal_frequency_cm-1": 3541, "lines": [{"frequency_cm-1": 63, "symmetry": "A2", "relative_intensity": null, "raman_active": true, "kinetic_energy": "Cd 51%, O 26%"}, {"frequency_cm-1": 72, "symmetry": "B1 (∥ a)", "relative_intensity": 0, "raman_active": true, "kinetic_energy": "C 61%", "motion": "turns C₂H₃PO₃ groups"}, {"frequency_cm-1": 81, "symmetry": "A2", "relative_intensity": null, "raman_active": true, "kinetic_energy": "O 57%, P 19%, Cd 19%"}, {"frequency_cm-1": 82, "symmetry": "B1 (∥ a)", "relative_intensity": 8, "raman_active": true, "kinetic_energy": "O 62%, Cd 25%"}, {"frequency_cm-1": 86, "symmetry": "A1 (∥ c)", "relative_intensity": 0, "raman_active": true, "kinetic_energy": "Cd 49%, O 24%, C 20%"}, {"frequency_cm-1": 93, "symmetry": "B2 (∥ b)", "relative_intensity": 0, "raman_active": true, "kinetic_energy": "Cd 56%, C 21%, O 17%"}, {"frequency_cm-1": 94, "symmetry": "A2", "relative_intensity": null, "raman_active": true, "kinetic_energy": "C 53%, H 24%"}, {"frequency_cm-1": 100, "symmetry": "B2 (∥ b)", "relative_intensity": 0, "raman_active": true, "kinetic_energy": "O 61%, P 26%", "motion": "shifts C₂H₃PO₃ groups"}, {"frequency_cm-1": 119, "symmetry": "A1 (∥ c)", "relative_intensity": 0, "raman_active": true, "kinetic_energy": "C 44%, Cd 25%, O 17%"}, {"frequency_cm-1": 143, "symmetry": "A1 (∥ c)", "relative_intensity": 2, "raman_active": true, "kinetic_energy": "O 47%, Cd 40%"}, {"frequency_cm-1": 148, "symmetry": "B2 (∥ b)", "relative_intensity": 0, "raman_active": true, "kinetic_energy": "C 43%, Cd 31%", "motion": "turns C₂H₃PO₃ groups"}, {"frequency_cm-1": 155, "symmetry": "B1 (∥ a)", "relative_intensity": 0, "raman_active": true, "kinetic_energy": "C 41%, H 34%, O 23%", "motion": "bends C₂H₃PO₃ groups"}, {"frequency_cm-1": 165, "symmetry": "A2", "relative_intensity": null, "raman_active": true, "kinetic_energy": "O 46%, C 39%"}, {"frequency_cm-1": 172, "symmetry": "A1 (∥ c)", "relative_intensity": 6, "raman_active": true, "kinetic_energy": "O 72%"}, {"frequency_cm-1": 174, "symmetry": "B2 (∥ b)", "relative_intensity": 1, "raman_active": true, "kinetic_energy": "O 77%", "motion": "shifts H₂O groups"}, {"frequency_cm-1": 205, "symmetry": "A1 (∥ c)", "relative_intensity": 3, "raman_active": true, "kinetic_energy": "O 35%, C 23%, P 22%", "motion": "shifts C₂H₃PO₃ groups"}, {"frequency_cm-1": 207, "symmetry": "B1 (∥ a)", "relative_intensity": 0, "raman_active": true, "kinetic_energy": "O 82%", "motion": "shifts H₂O groups"}, {"frequency_cm-1": 208, "symmetry": "A2", "relative_intensity": null, "raman_active": true, "kinetic_energy": "O 89%", "motion": "shifts H₂O groups"}, {"frequency_cm-1": 220, "symmetry": "A2", "relative_intensity": null, "raman_active": true, "kinetic_energy": "O 56%, C 17%, Cd 15%", "motion": "stretches Cd–O"}, {"frequency_cm-1": 225, "symmetry": "B2 (∥ b)", "relative_intensity": 4, "raman_active": true, "kinetic_energy": "Cd 41%, O 26%, C 16%"}, {"frequency_cm-1": 230, "symmetry": "B1 (∥ a)", "relative_intensity": 3, "raman_active": true, "kinetic_energy": "O 73%", "motion": "stretches Cd–O"}, {"frequency_cm-1": 304, "symmetry": "B2 (∥ b)", "relative_intensity": 0, "raman_active": true, "kinetic_energy": "O 72%", "motion": "bends C₂H₃PO₃ groups"}, {"frequency_cm-1": 311, "symmetry": "A1 (∥ c)", "relative_intensity": 2, "raman_active": true, "kinetic_energy": "O 52%, C 20%", "motion": "bends C₂H₃PO₃ groups"}, {"frequency_cm-1": 313, "symmetry": "B1 (∥ a)", "relative_intensity": 2, "raman_active": true, "kinetic_energy": "O 63%, H 24%", "motion": "bends C₂H₃PO₃ groups"}, {"frequency_cm-1": 322, "symmetry": "A2", "relative_intensity": null, "raman_active": true, "kinetic_energy": "O 54%, H 26%", "motion": "bends C₂H₃PO₃ groups"}, {"frequency_cm-1": 347, "symmetry": "A1 (∥ c)", "relative_intensity": 0, "raman_active": true, "kinetic_energy": "O 80%", "motion": "shifts H₂O groups"}, {"frequency_cm-1": 359, "symmetry": "B2 (∥ b)", "relative_intensity": 3, "raman_active": true, "kinetic_energy": "O 62%", "motion": "shifts H₂O groups"}, {"frequency_cm-1": 403, "symmetry": "A1 (∥ c)", "relative_intensity": 3, "raman_active": true, "kinetic_energy": "O 44%, C 42%", "motion": "bends C₂H₃PO₃ groups"}, {"frequency_cm-1": 408, "symmetry": "B2 (∥ b)", "relative_intensity": 4, "raman_active": true, "kinetic_energy": "O 49%, C 38%", "motion": "bends C₂H₃PO₃ groups"}, {"frequency_cm-1": 419, "symmetry": "B1 (∥ a)", "relative_intensity": 9, "raman_active": true, "kinetic_energy": "H 70%, O 28%", "motion": "turns H₂O groups"}, {"frequency_cm-1": 422, "symmetry": "A2", "relative_intensity": null, "raman_active": true, "kinetic_energy": "H 79%, O 21%", "motion": "turns H₂O groups"}, {"frequency_cm-1": 460, "symmetry": "A2", "relative_intensity": null, "raman_active": true, "kinetic_energy": "O 58%, H 27%", "motion": "bends C₂H₃PO₃ groups"}, {"frequency_cm-1": 471, "symmetry": "B1 (∥ a)", "relative_intensity": 0, "raman_active": true, "kinetic_energy": "O 52%, H 32%, P 16%", "motion": "bends C₂H₃PO₃ groups"}, {"frequency_cm-1": 501, "symmetry": "B2 (∥ b)", "relative_intensity": 15, "raman_active": true, "kinetic_energy": "O 63%, C 17%", "motion": "bends C₂H₃PO₃ groups"}, {"frequency_cm-1": 506, "symmetry": "A1 (∥ c)", "relative_intensity": 2, "raman_active": true, "kinetic_energy": "O 69%, C 15%", "motion": "bends C₂H₃PO₃ groups"}, {"frequency_cm-1": 576, "symmetry": "A1 (∥ c)", "relative_intensity": 8, "raman_active": true, "kinetic_energy": "O 58%, P 27%", "motion": "bends C₂H₃PO₃ groups"}, {"frequency_cm-1": 583, "symmetry": "B2 (∥ b)", "relative_intensity": 3, "raman_active": true, "kinetic_energy": "O 62%, P 27%", "motion": "bends C₂H₃PO₃ groups"}, {"frequency_cm-1": 620, "symmetry": "B1 (∥ a)", "relative_intensity": 7, "raman_active": true, "kinetic_energy": "H 45%, C 37%", "motion": "bends C₂H₃PO₃ groups"}, {"frequency_cm-1": 630, "symmetry": "A2", "relative_intensity": null, "raman_active": true, "kinetic_energy": "H 46%, C 35%", "motion": "bends C₂H₃PO₃ groups"}, {"frequency_cm-1": 736, "symmetry": "A1 (∥ c)", "relative_intensity": 0, "raman_active": true, "kinetic_energy": "H 37%, C 30%, P 24%", "motion": "stretches C–P"}, {"frequency_cm-1": 741, "symmetry": "B2 (∥ b)", "relative_intensity": 22, "raman_active": true, "kinetic_energy": "C 34%, P 27%, H 26%", "motion": "stretches C–P"}, {"frequency_cm-1": 787, "symmetry": "B2 (∥ b)", "relative_intensity": 19, "raman_active": true, "kinetic_energy": "H 87%", "motion": "turns H₂O groups"}, {"frequency_cm-1": 799, "symmetry": "A2", "relative_intensity": null, "raman_active": true, "kinetic_energy": "H 96%", "motion": "turns H₂O groups"}, {"frequency_cm-1": 799, "symmetry": "B1 (∥ a)", "relative_intensity": 0, "raman_active": true, "kinetic_energy": "H 98%", "motion": "turns H₂O groups"}, {"frequency_cm-1": 810, "symmetry": "A1 (∥ c)", "relative_intensity": 1, "raman_active": true, "kinetic_energy": "H 70%, O 19%", "motion": "turns H₂O groups"}, {"frequency_cm-1": 960, "symmetry": "B2 (∥ b)", "relative_intensity": 32, "raman_active": true, "kinetic_energy": "O 78%, P 20%", "motion": "stretches P–O"}, {"frequency_cm-1": 962, "symmetry": "B1 (∥ a)", "relative_intensity": 87, "raman_active": true, "kinetic_energy": "O 57%, P 40%", "motion": "stretches P–O antisymmetrically"}, {"frequency_cm-1": 976, "symmetry": "A2", "relative_intensity": null, "raman_active": true, "kinetic_energy": "O 53%, P 37%", "motion": "stretches P–O antisymmetrically"}, {"frequency_cm-1": 983, "symmetry": "A1 (∥ c)", "relative_intensity": 23, "raman_active": true, "kinetic_energy": "O 67%, P 27%", "motion": "stretches P–O"}, {"frequency_cm-1": 990, "symmetry": "B1 (∥ a)", "relative_intensity": 0, "raman_active": true, "kinetic_energy": "H 71%, C 27%", "motion": "bends C₂H₃PO₃ groups"}, {"frequency_cm-1": 999, "symmetry": "A2", "relative_intensity": null, "raman_active": true, "kinetic_energy": "H 67%, C 25%", "motion": "bends C₂H₃PO₃ groups"}, {"frequency_cm-1": 1002, "symmetry": "B2 (∥ b)", "relative_intensity": 0, "raman_active": true, "kinetic_energy": "H 80%, C 17%", "motion": "bends C₂H₃PO₃ groups"}, {"frequency_cm-1": 1002, "symmetry": "A1 (∥ c)", "relative_intensity": 0, "raman_active": true, "kinetic_energy": "H 80%, C 17%", "motion": "bends C₂H₃PO₃ groups"}, {"frequency_cm-1": 1018, "symmetry": "B1 (∥ a)", "relative_intensity": 4, "raman_active": true, "kinetic_energy": "H 94%", "motion": "bends C₂H₃PO₃ groups"}, {"frequency_cm-1": 1019, "symmetry": "A2", "relative_intensity": null, "raman_active": true, "kinetic_energy": "H 94%", "motion": "bends C₂H₃PO₃ groups"}, {"frequency_cm-1": 1116, "symmetry": "A1 (∥ c)", "relative_intensity": 62, "raman_active": true, "kinetic_energy": "O 62%, P 36%", "motion": "stretches P–O antisymmetrically"}, {"frequency_cm-1": 1131, "symmetry": "B2 (∥ b)", "relative_intensity": 5, "raman_active": true, "kinetic_energy": "O 61%, P 38%", "motion": "stretches P–O antisymmetrically"}, {"frequency_cm-1": 1310, "symmetry": "A1 (∥ c)", "relative_intensity": 1, "raman_active": true, "kinetic_energy": "H 71%, C 28%", "motion": "bends C₂H₃PO₃ groups"}, {"frequency_cm-1": 1313, "symmetry": "B2 (∥ b)", "relative_intensity": 0, "raman_active": true, "kinetic_energy": "H 71%, C 28%", "motion": "bends C₂H₃PO₃ groups"}, {"frequency_cm-1": 1415, "symmetry": "B2 (∥ b)", "relative_intensity": 1, "raman_active": true, "kinetic_energy": "H 84%, C 16%", "motion": "bends C₂H₃PO₃ groups"}, {"frequency_cm-1": 1416, "symmetry": "A1 (∥ c)", "relative_intensity": 3, "raman_active": true, "kinetic_energy": "H 82%, C 17%", "motion": "bends C₂H₃PO₃ groups"}, {"frequency_cm-1": 1624, "symmetry": "A1 (∥ c)", "relative_intensity": 26, "raman_active": true, "kinetic_energy": "H 91%", "motion": "bends H₂O groups"}, {"frequency_cm-1": 1624, "symmetry": "B2 (∥ b)", "relative_intensity": 0, "raman_active": true, "kinetic_energy": "H 71%, C 23%", "motion": "bends H₂O groups"}, {"frequency_cm-1": 1642, "symmetry": "A1 (∥ c)", "relative_intensity": 1, "raman_active": true, "kinetic_energy": "C 83%, H 17%", "motion": "stretches C–C"}, {"frequency_cm-1": 1648, "symmetry": "B2 (∥ b)", "relative_intensity": 0, "raman_active": true, "kinetic_energy": "C 63%, H 35%", "motion": "stretches C–C"}, {"frequency_cm-1": 3136, "symmetry": "A1 (∥ c)", "relative_intensity": 0, "raman_active": true, "kinetic_energy": "H 95%", "motion": "stretches C–H symmetrically"}, {"frequency_cm-1": 3137, "symmetry": "B2 (∥ b)", "relative_intensity": 0, "raman_active": true, "kinetic_energy": "H 95%", "motion": "stretches C–H symmetrically"}, {"frequency_cm-1": 3158, "symmetry": "B2 (∥ b)", "relative_intensity": 0, "raman_active": true, "kinetic_energy": "H 92%", "motion": "stretches C–H"}, {"frequency_cm-1": 3158, "symmetry": "A1 (∥ c)", "relative_intensity": 0, "raman_active": true, "kinetic_energy": "H 92%", "motion": "stretches C–H"}, {"frequency_cm-1": 3229, "symmetry": "A1 (∥ c)", "relative_intensity": 0, "raman_active": true, "kinetic_energy": "H 90%", "motion": "stretches C–H antisymmetrically"}, {"frequency_cm-1": 3230, "symmetry": "B2 (∥ b)", "relative_intensity": 0, "raman_active": true, "kinetic_energy": "H 89%", "motion": "stretches C–H antisymmetrically"}, {"frequency_cm-1": 3489, "symmetry": "A1 (∥ c)", "relative_intensity": 81, "raman_active": true, "kinetic_energy": "H 96%", "motion": "stretches O–H symmetrically"}, {"frequency_cm-1": 3495, "symmetry": "B2 (∥ b)", "relative_intensity": 0, "raman_active": true, "kinetic_energy": "H 96%", "motion": "stretches O–H symmetrically"}, {"frequency_cm-1": 3518, "symmetry": "B1 (∥ a)", "relative_intensity": 100, "raman_active": true, "kinetic_energy": "H 92%", "motion": "stretches O–H antisymmetrically"}, {"frequency_cm-1": 3519, "symmetry": "A2", "relative_intensity": null, "raman_active": true, "kinetic_energy": "H 92%", "motion": "stretches O–H antisymmetrically"}]}, "ground_state": {"method": "r²SCAN+rVV10", "program": "dft", "energy_above_hull_meV_per_atom": 140, "magnetic_order": "none"}, "notes_on_the_results": {"notes": ["The second strongest line, at 962 cm⁻¹, is 87% as strong as the strongest, so a small error could make them change places.", "The Born charges, as means over directions and each element's atoms, are 2.38 for Cd, 0.29 for H, −0.28 for C, 3.12 for P and −1.60 for O. A line's dipole needn't follow from the mean Born charges, since their principal values run from −0.08 to 1.01 for H, from −0.66 to 0.13 for C and from −2.64 to −0.90 for O.", "The remaining notes are on the crystal's structure and ground state.", "The crystal's relaxation moved far from the starting structure.", "Its volume ends 10% smaller and its cell's b ends 10% shorter than in the measured structure from which it began. The calculation leaves out thermal and zero-point expansion."]}, "run_times": {"this_property": ["r²SCAN+rVV10 finite-difference Γ-point phonons with their ground state (26 atoms, 36 k-points): 1.8 min on 16 vCPUs (AMD EPYC).", "r²SCAN DFPT permittivity and Born charges with their ground state (26 atoms, 36 k-points, further k-points of its own for the field's response): 10 s on 16 vCPUs (AMD EPYC).", "Together these used 31 vCPU-minutes."]}}